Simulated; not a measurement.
{"formula": "Y3InP", "space_group": "Pnma", "property": "relaxed structure and formation energy", "method": {"name": "r²SCAN+rVV10", "program": "dft", "known_error": "On compounds with a large volume per atom in our tests, it missed measured formation enthalpies by 0.06 eV per atom and volumes by 1.7% on average. Its competing phases and elements may have used any of our builds. Put on one zero, their energies agreed within 0.13 meV per atom in nine of ten, but about one magnetic run in fifty ended in another state."}, "notes": ["A learned potential took the relaxation's first steps, and DFT finished it. No distortion of lower symmetry was looked for, except any that an order of spins or orbitals brings, so the crystal may be unstable against one.", "The hull is built from a list of measured and predicted phases of these elements, in the same method. Most of those were relaxed by a learned potential and then loosely by DFT, which in a few left the potential's cell as it was.", "In our tests the cohesive energies of 22 transition metals missed by 0.4 eV per atom on average, and a compound carries its elements' errors in proportion.", "The states at the Fermi level are averaged over about 0.1 eV.", "A label such as Y1 counts that element's sites, in the structure's order.", "Our list of phases has no other structure of this formula, so none was compared.", "r²SCAN+rVV10 can give a metal moments that are too large, or that the real one lacks, and can choose the wrong order."], "caution": "Some of these results are doubtful; see the notes after them.", "structure": {"cell": {"a": 8.991, "b": 3.993, "c": 14.954}, "sites": [["Y", "4c", 0.0296, 0.25, 0.1108], ["Y", "4c", 0.1646, 0.25, 0.5108], ["Y", "4c", 0.2966, 0.25, 0.7843], ["In", "4c", 0.4248, 0.25, 0.1723], ["P", "4c", 0.1604, 0.25, 0.9441]], "relaxed_in": "r²SCAN+rVV10", "before_relaxation": {"source": "a calculated one from the Alexandria database", "space_group": "Pnma", "cell": {"a": 8.975, "b": 4.003, "c": 15.114}, "sites": [["Y", "4c", 0.0285, 0.25, 0.1095], ["Y", "4c", 0.164, 0.25, 0.5111], ["Y", "4c", 0.3022, 0.25, 0.7878], ["In", "4c", 0.4148, 0.25, 0.1743], ["P", "4c", 0.162, 0.25, 0.9447]]}}, "values": {"formation_energy_eV_per_atom": -1.037, "energy_above_hull_meV_per_atom": 20, "cohesive_energy_eV_per_atom": 4.88, "band_gap_eV": 0.0, "states_at_fermi_level_per_eV_per_atom": 0.57, "unenhanced_sommerfeld_coefficient_mJ_per_K2_per_mol_of_atoms": 1.34, "density_g_per_cm3": 5.1, "volume_Å3_per_atom": 26.84, "magnetic_order": "ferromagnetic", "kind_of_order_is_decided_in_this_method": false, "net_moment_μB_per_formula_unit": 0.85, "dimensions_of_bonding": 3, "is_polar": false, "nearest_neighbours_Å": {"Y–P": 2.68, "Y–In": 3.23}, "neighbours": {"Y1": "3 P (2 at 2.75 and 1 at 2.76 Å), 2 In at 3.38 and 3.67 Å and 5 Y (2 at 3.63, 2 at 3.71 and 1 at 3.75 Å)", "Y2": "2 P at 2.73 Å (94° apart), 3 In (2 at 3.23 and 1 at 3.49 Å) and 2 Y at 3.58 Å", "Y3": "1 P at 2.68 Å, 4 In (2 at 3.27 and 2 at 3.28 Å) and 2 Y at 3.63 Å", "In": "9 Y at 3.23 to 3.67 Å", "P": "6 Y at 2.68 to 2.76 Å [PY₆ octahedron, angles 85 to 94°]"}, "shortest_distances_of_other_pairs_Å": {"In–In": 3.99}, "lowest_mixture_of_other_formulas": [{"formula": "Y6P5", "space_group": "C2/m", "share_of_atoms": 0.44, "formation_energy_eV_per_atom": -1.718, "structure_is_from": "Alexandria"}, {"formula": "Y2In", "space_group": "P6_3/mmc", "share_of_atoms": 0.36, "formation_energy_eV_per_atom": -0.504, "structure_is_from": "the Materials Project"}, {"formula": "Y3In2", "space_group": "I4/mcm", "share_of_atoms": 0.2, "formation_energy_eV_per_atom": -0.598, "structure_is_by_analogy": true}], "energy_above_that_mixture_meV_per_atom": 20}, "notes_on_the_results": {"notes": ["Through its 3 P, Y1 shares edges with 3 Y, and corners with 9 Y (Y–P–Y 85 to 178°). Through its 2 P, Y2 shares an edge with 1 Y, and corners with 8 Y (Y–P–Y 85 to 175°). Through its 1 P, Y3 shares corners with 5 Y (Y–P–Y 91 to 178°). That count leaves out In.", "The formation energy is relative to hcp Y (ferromagnetic in r²SCAN+rVV10, unlike the real metal; the moments lower that metal by about 40 meV per Y atom), fcc In and black P (measured enthalpies usually start from red P or else from white P, which lies higher).", "The relaxed crystal is itself among the listed phases, one from Alexandria.", "The magnetic order is undecided, since a rougher run with opposed spins, which are slight within the atomic spheres, ended near or below parallel spins and wasn't followed up."]}, "run_times": {"relaxation_and_ground_state": ["The learned potential PET-MAD, first guess at the structure, which DFT may not use (20 atoms): 16 s on 4 vCPUs (AMD EPYC).", "r²SCAN+rVV10 single point (20 atoms, 16 k-points, spin-polarised): 30 s on 4 vCPUs (AMD EPYC).", "r²SCAN+rVV10 single point, 10 runs: from 8 s (20 atoms, 72 k-points, light settings) to 82 s (40 atoms, 36 k-points, spin-polarised, light settings) on 16 vCPUs (AMD EPYC), summing to 6.0 min.", "r²SCAN+rVV10 relaxation, 3 runs (20 atoms): from 28 s (72 k-points, 6 steps) to 70 s (180 k-points, spin-polarised, 4 steps) on 16 vCPUs (AMD EPYC), summing to 2.6 min.", "r²SCAN+rVV10 single point with band energies (20 atoms, 180 k-points, bands at 106 k-points, spin-polarised): 89 s on 16 vCPUs (AMD EPYC).", "Together these used 2.7 vCPU-hours."]}}